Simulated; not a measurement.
{"step": "Al(CH3CH(CH2)CH3)(N(CH3)2)* → Al(CH3CH(CH2)CH3)* + N(CH3)2*", "abbreviations": {"CH3CH(CH2)CH3": "isobutyl, C4H9"}, "face": "Al₃Ti(110)", "about": "Part of a network of reactions for the thermal atomic layer deposition of Al3Ti on itself. The slab was cut from the crystal at rev-vdW-DF2's lattice (a = 3.833, c = 8.610 Å), and is 8.1 Å thick, with its lowest 57% of atoms held and Al outermost. In rev-vdW-DF2 it had the lowest surface energy of 23 endings of 9 low-index faces that aren't polar, each in its smallest cell, at chemical potentials midway between those of the film's equilibria with its two neighbouring solids. In rev-vdW-DF2's tests of this slab with Cl, CO and an adatom, a finer k-mesh than the energies' moved an energy of adsorption by up to 0.03 eV (1.9%), a wider cell (where the site was the same) by 0.007 eV (0.5%), and more held layers by 0.07 eV (4.5%), where the percentages are of those energies' mean size.", "method": "Plane-wave PAW DFT in our DFT code. rev-vdW-DF2 made the structures and vibrations, from starts that learned potentials proposed, and r²SCAN+rVV10, optB88-vdW and RPBE are single points on those structures. optB88-vdW is close kin to rev-vdW-DF2, so their agreement shows little, and RPBE has no dispersion, so it binds large fragments too weakly. A star marks what is adsorbed. Each fragment is alone in its cell on a clean face, where a film that grows is crowded and rough. Energies are electronic, with no zero-point energy unless they say so. The slab is Al66Ti18, with its lowest 48 atoms held, in a cell of 1.40 nm² by 27.5 Å, with a dipole correction. Its k-mesh is 2×2 shifted for structures and 3×3 shifted for energies, which are extrapolated from a Gaussian smearing of 0.2 eV. Each energy had a search for lower electronic states. rev-vdW-DF2's also tested for a magnet, and the other methods have spin only where it found one. Wavenumbers are with the slab held still, so by the reduced mass the stretch of a bond to one of its atoms is too low, by up to about half where that atom is much the lighter. Reactants and products are each at their lowest found, and apart, from runs that aren't among those timed here. Atoms count as bonded within 1.22 times the sum of their covalent radii plus 0.1 Å, and hollows of different stacking aren't told apart.", "search": "The learned potential PET-MAD began 18 scans and 40 guesses with the bonds half made, and refined the lowest, which it also tried at 24 other places. Another learned potential climbed from 32 copies of the lowest tops. DFT tried 4 of the lowest paths, and a lower one may exist. Moves between sites and conformers are taken to be faster than the step. One calculator jumped between all these structures, which is the likely cause of any warning on its trajectory's energy.", "known_errors": ["Against 15 barriers of small molecules on Ru, Rh, Ir and NiAl, derived from measurements (three are those of functionals that match molecular beams, one of them RPBE), the mean absolute error was 0.41 eV (46% of the mean size) in rev-vdW-DF2, 0.50 (55%) in r²SCAN+rVV10, 0.35 (39%) in optB88-vdW and 0.16 (18%) in RPBE. On average rev-vdW-DF2 put the 7 from the gas 0.56 eV (77%) too low, the 5 splittings on the surface 0.29 eV (31%) too low and the 3 recombinations 0.28 eV (22%) too high. In rev-vdW-DF2, 29 differences between them of over 0.2 eV (0.87 on average) were 58% off, and 86% had the right sign. So rev-vdW-DF2 missed our pass mark (0.2 eV and 25%, with differences under 50% off and 85% right in sign). RPBE met it. Trends between faces are barely tested. No measured case had a halogen, a precursor or a large ligand, or was on Mo or a silicide.", "In all 26 whole reactions that were checked against tabulated enthalpies (of metal halides, carbonyls and RuO₄), all four methods put the way from the gaseous precursor to the film too far uphill, by a mean 1.6 to 1.9 eV a molecule (47% to 57% of the mean size). Their spread doesn't show this error, and how it's shared among the steps is unknown.", "A random 162 steps were searched again on PET-MAD alone, about three times as hard and from another seed. In rev-vdW-DF2 its top was over 0.1 eV lower (about 14% of a typical barrier) in 24, and that much higher in 11. Only 10 of the lower ones were converged saddles that lead to the products, and those were at most 0.5 eV lower.", "As a test of the program alone, VASP made r²SCAN+rVV10 single points on the same structures for 1099 steps of smaller fragments without spin. Its barriers differed from our DFT code's by a mean 0.004 eV (0.6% of their mean size), and by at most 0.03."], "outcome": "The top is a saddle that was converged on DFT's forces, with a negative curvature along its mode. DFT relaxations from its two sides gave the structures before and after it. Those could stop at 0.05 eV/Å, so either may be a shelf and no true minimum.", "top_above_the_reactants_eV": {"rev-vdW-DF2": 0.83, "r²SCAN+rVV10": 0.9, "optB88-vdW": 0.82, "RPBE": 0.8, "range": "0.10 eV, 12% of their mean size (0.08 eV without RPBE)"}, "reaction_energy_eV": {"rev-vdW-DF2": 0.25, "r²SCAN+rVV10": 0.25, "optB88-vdW": 0.28, "RPBE": 0.16, "range": "0.12 eV, 51% of their mean size (0.03 eV without RPBE)", "signs": "agree"}, "rates": {"about": "By transition-state theory, at kT/h over the highest in free energy of the top and the two sides, with no tunnelling, diffusion or count of equivalent paths. Where two fragments meet, a constant is per site, and is to be multiplied by both coverages. The adsorbate's atoms vibrate harmonically on a rigid slab, with imaginary modes and those under 50 cm⁻¹ raised to that, which understates the entropy of what is loosely bound.", "°C": [200, 300, 400], "forward": {"rev-vdW-DF2_zero_point_change_to_the_top_eV": -0.03, "rev-vdW-DF2_prefactor_over_the_top_at_300_°C_per_s": "1.2e+13", "log10_rate_constant_per_s": {"rev-vdW-DF2": [4.6, 6.1, 7.2], "r²SCAN+rVV10": [3.8, 5.5, 6.6], "optB88-vdW": [4.6, 6.1, 7.2], "RPBE": [4.8, 6.3, 7.3], "range": [1.0, 0.8, 0.7], "range_without_RPBE": [0.8, 0.6, 0.6]}}, "backward": {"rev-vdW-DF2_zero_point_change_to_the_top_eV": -0.03, "rev-vdW-DF2_prefactor_over_the_top_at_300_°C_per_s": "7.4e+12", "log10_rate_constant_per_s": {"rev-vdW-DF2": [7.1, 8.1, 8.9], "r²SCAN+rVV10": [6.3, 7.5, 8.3], "optB88-vdW": [7.5, 8.4, 9.1], "RPBE": [6.3, 7.5, 8.3], "range": [1.2, 0.9, 0.8], "range_without_RPBE": [1.2, 0.9, 0.8]}}}, "in_rev-vdW-DF2": {"apart": {"Al(CH3CH(CH2)CH3)(N(CH3)2)*": "Al to 4 Al and 1 Ti; N to 1 Al", "Al(CH3CH(CH2)CH3)*": "Al to 4 Al and 1 Ti", "N(CH3)2*": "N to 2 Al"}, "along_the_path": {"before": {"eV_against_the_top_on_the_structures_mesh": -0.7, "parting_Al1–N19_Å": 2.01, "bonded": "Al to 4 Al and 1 Ti; N to 1 Al"}, "top": {"eV_against_the_top_on_the_structures_mesh": 0.0, "parting_Al1–N19_Å": 3.15, "bonded": "Al to 4 Al and 1 Ti; N to 1 Al"}, "after": {"eV_against_the_top_on_the_structures_mesh": -0.55, "parting_Al1–N19_Å": 3.9, "bonded": "Al to 4 Al and 1 Ti; N to 2 Al"}}, "at_the_top": {"bonds_to_the_slab_Å": {"Al1–Ti(s)": [2.6], "Al1–Al(s)": [2.8, 2.82, 2.96, 3.07], "N19–Al(s)": [1.88]}, "own_bonds_Å": {"Al1–C2": 2.0, "C2–C5": 1.54, "C5–C7": 1.53, "C5–C11": 1.53, "C15–N19": 1.45, "N19–C20": 1.46}, "bader_charge_e": -0.84, "bader_charges_e": {"Al1": 0.67, "C2": -0.67, "C5": 0.09, "C7": 0.02, "C11": 0.01, "C15": 0.33, "N19": -1.38, "C20": 0.33}, "work_function_eV": {"clean": 4.3, "with_it": 3.95}, "d_band_centre_of_the_bonded_atoms_when_clean_eV": 1.23, "largest_move_of_a_slab_atom_Å": 0.2, "wavenumbers_cm-1": "117i 43 53 63 72 80 98 127 153 154 178 211 216 237 242 264 270 275 338 364 480 485 572 634 788 894 931 939 945 997 1003 1040 1066 1109 1136 1148 1160 1181 1222 1285 1314 1344 1360 1383 1388 1406 1407 1418 1421 1432 1435 1440 1447 1459 2839 2850 2867 2881 2890 2897 2898 2907 2950 2958 2963 2972 2977 2990 3002", "structure_Å": "Al1 0.00 0.00 1.31; C2 -0.34 0.33 3.25; H3 0.60 0.11 3.78; H4 -0.49 1.42 3.33; C5 -1.51 -0.40 3.94; H6 -1.52 -0.07 5.00; C7 -1.30 -1.92 3.94; H8 -0.35 -2.19 4.41; H9 -2.11 -2.43 4.48; H10 -1.29 -2.31 2.91; C11 -2.85 -0.02 3.33; H12 -3.02 1.06 3.36; H13 -2.90 -0.33 2.27; H14 -3.69 -0.51 3.85; C15 3.01 -0.98 2.68; H16 2.54 -0.76 3.66; H17 3.01 -0.05 2.08; H18 4.07 -1.24 2.89; N19 2.31 -2.04 1.98; C20 2.26 -3.26 2.79; H21 1.74 -4.06 2.25; H22 1.74 -3.08 3.74; H23 3.28 -3.63 3.03; Ti(s) 0.36 0.00 -1.26; Al(s) 1.74 2.16 -0.01; Al(s) -1.04 -2.21 -0.04; Al(s) -1.04 2.23 -0.05; Al(s) 1.76 -2.10 0.19"}}, "run_times": ["a search for a fragment's poses with the learned potential PET-MAD (107 atoms): 885 s on 16 vCPUs (Intel Xeon).", "a search for a step's saddles with the learned potential PET-MAD (107 atoms): 1,228 s on 16 vCPUs (Intel Xeon).", "rev-vdW-DF2 search for a saddle and its ends in our DFT code, with the learned potential PET-MAD choosing the steps, 2 runs (107 atoms): 836 to 1,231 s each on 16 vCPUs (Intel Xeon).", "rev-vdW-DF2 relaxation of a slab in our DFT code (84 atoms): 22 s on 16 vCPUs (AMD EPYC).", "rev-vdW-DF2 single point on a slab in our DFT code, with a search for lower electronic states, 3 runs (84 to 107 atoms): 15 to 372 s each on 16 vCPUs (AMD EPYC, Intel Xeon).", "r²SCAN+rVV10 single point on a slab in our DFT code, with a search for lower electronic states, 2 runs (84 to 107 atoms): 85 to 266 s each on 16 vCPUs (AMD EPYC, Intel Xeon).", "optB88-vdW single point on a slab in our DFT code, with a search for lower electronic states, 2 runs (84 to 107 atoms): 29 to 50 s each on 16 vCPUs (AMD EPYC).", "RPBE single point on a slab in our DFT code, with a search for lower electronic states, 2 runs (84 to 107 atoms): 21 to 35 s each on 16 vCPUs (AMD EPYC).", "searches for saddles and their ends with a learned potential, and not DFT (107 atoms): 26 s on one shared H100.", "rev-vdW-DF2 force constants of an adsorbate by finite differences in our DFT code, 4 runs (107 atoms): 712 to 1,446 s each on 16 vCPUs (Intel Xeon)."]}